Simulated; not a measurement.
{"step": "CH3CH2CHC* → CH3CHCHC* + H*", "face": "Ru(0001)", "about": "Part of a network of reactions for the thermal atomic layer deposition of Ru on itself. The slab was cut from the crystal at rev-vdW-DF2's lattice (a = 2.711, c = 4.276 Å), and is 6.4 Å thick, with its lowest 50% of atoms held. In rev-vdW-DF2's tests of this slab with Cl, CO and an adatom, a finer k-mesh than the energies' moved an energy of adsorption by up to 0.01 eV (0.5%), a wider cell (where the site was the same) by 0.01 eV (0.6%), and more held layers by 0.07 eV (3.3%), where the percentages are of those energies' mean size.", "method": "Plane-wave PAW DFT in our DFT code. rev-vdW-DF2 made the structures and vibrations, from starts that learned potentials proposed, and r²SCAN+rVV10, optB88-vdW and RPBE are single points on those structures. optB88-vdW is close kin to rev-vdW-DF2, so their agreement shows little, and RPBE has no dispersion, so it binds large fragments too weakly. A star marks what is adsorbed. Each fragment is alone in its cell on a clean face, where a film that grows is crowded and rough. Energies are electronic, with no zero-point energy unless they say so. The slab is Ru64, with its lowest 32 atoms held, in a cell of 1.02 nm² by 25 Å, with a dipole correction. Its k-mesh is 2×2 shifted for structures and 3×3 shifted for energies, which are extrapolated from a Gaussian smearing of 0.2 eV. Each energy had a search for lower electronic states. rev-vdW-DF2's also tested for a magnet, and the other methods have spin only where it found one. Wavenumbers are with the slab held still, so by the reduced mass the stretch of a bond to one of its atoms is too low, by up to about half where that atom is much the lighter. Reactants and products are each at their lowest found, and apart, from runs that aren't among those timed here. Atoms count as bonded within 1.22 times the sum of their covalent radii plus 0.1 Å, and hollows of different stacking aren't told apart.", "search": "The learned potential PET-MAD began 18 scans and 40 guesses with the bonds half made, and refined the lowest, which it also tried at 24 other places. DFT tried 3 of the lowest paths, and a lower one may exist. Moves between sites and conformers are taken to be faster than the step. One calculator jumped between all these structures, which is the likely cause of any warning on its trajectory's energy.", "known_errors": ["Against 15 barriers of small molecules on Ru, Rh, Ir and NiAl, derived from measurements (three are those of functionals that match molecular beams, one of them RPBE), the mean absolute error was 0.41 eV (46% of the mean size) in rev-vdW-DF2, 0.50 (55%) in r²SCAN+rVV10, 0.35 (39%) in optB88-vdW and 0.16 (18%) in RPBE. On average rev-vdW-DF2 put the 7 from the gas 0.56 eV (77%) too low, the 5 splittings on the surface 0.29 eV (31%) too low and the 3 recombinations 0.28 eV (22%) too high. In rev-vdW-DF2, 29 differences between them of over 0.2 eV (0.87 on average) were 58% off, and 86% had the right sign. So rev-vdW-DF2 missed our pass mark (0.2 eV and 25%, with differences under 50% off and 85% right in sign). RPBE met it. Trends between faces are barely tested. No measured case had a halogen, a precursor or a large ligand, or was on Mo or a silicide.", "A random 162 steps were searched again on PET-MAD alone, about three times as hard and from another seed. In rev-vdW-DF2 its top was over 0.1 eV lower (about 14% of a typical barrier) in 24, and that much higher in 11. Only 10 of the lower ones were converged saddles that lead to the products, and those were at most 0.5 eV lower.", "As a test of the program alone, VASP made r²SCAN+rVV10 single points on the same structures for 1099 steps of smaller fragments without spin. Its barriers differed from our DFT code's by a mean 0.004 eV (0.6% of their mean size), and by at most 0.03."], "outcome": "The top is a saddle that was converged on DFT's forces, with a negative curvature along its mode. DFT relaxations from its two sides gave the structures before and after it. Those could stop at 0.05 eV/Å, so either may be a shelf and no true minimum.", "top_above_the_reactants_eV": {"rev-vdW-DF2": 0.7, "r²SCAN+rVV10": 0.73, "optB88-vdW": 0.79, "RPBE": 0.85, "range": "0.15 eV, 20% of their mean size (0.09 eV without RPBE)"}, "reaction_energy_eV": {"rev-vdW-DF2": -0.2, "r²SCAN+rVV10": -0.31, "optB88-vdW": -0.07, "RPBE": 0.07, "range": "0.38 eV, 234% of their mean size (0.24 eV without RPBE)", "signs": "differ, but only by RPBE's"}, "rates": {"about": "By transition-state theory, at kT/h over the highest in free energy of the top and the two sides, with no tunnelling, diffusion or count of equivalent paths. Where two fragments meet, a constant is per site, and is to be multiplied by both coverages. The adsorbate's atoms vibrate harmonically on a rigid slab, with imaginary modes and those under 50 cm⁻¹ raised to that, which understates the entropy of what is loosely bound.", "°C": [200, 300, 400], "forward": {"rev-vdW-DF2_zero_point_change_to_the_top_eV": -0.16, "rev-vdW-DF2_prefactor_over_the_top_at_300_°C_per_s": "4.7e+12", "log10_rate_constant_per_s": {"rev-vdW-DF2": [6.8, 7.9, 8.7], "r²SCAN+rVV10": [6.5, 7.7, 8.5], "optB88-vdW": [5.8, 7.1, 8.0], "RPBE": [5.3, 6.6, 7.6], "range": [1.5, 1.3, 1.1], "range_without_RPBE": [1.0, 0.8, 0.7]}}, "backward": {"rev-vdW-DF2_zero_point_change_to_the_top_eV": -0.01, "rev-vdW-DF2_prefactor_over_the_top_at_300_°C_per_s": "1.1e+13", "log10_rate_constant_per_s": {"rev-vdW-DF2": [3.6, 5.3, 6.5], "r²SCAN+rVV10": [2.1, 4.1, 5.4], "optB88-vdW": [3.9, 5.6, 6.7], "RPBE": [4.9, 6.4, 7.4], "range": [2.8, 2.3, 2.0], "range_without_RPBE": [1.8, 1.5, 1.3]}}}, "in_rev-vdW-DF2": {"apart": {"CH3CH2CHC*": "C to 3 Ru; C to 1 Ru", "CH3CHCHC*": "C to 3 Ru; C to 1 Ru (×2)", "H*": "H to 3 Ru"}, "along_the_path": {"before": {"eV_against_the_top_on_the_structures_mesh": -0.7, "parting_C4–H5_Å": 1.11, "bonded": "C to 3 Ru; C to 1 Ru"}, "top": {"eV_against_the_top_on_the_structures_mesh": 0.0, "parting_C4–H5_Å": 1.65, "bonded": "C to 3 Ru; C to 1 Ru (×2); H to 1 Ru"}, "after": {"eV_against_the_top_on_the_structures_mesh": -0.49, "parting_C4–H5_Å": 2.52, "bonded": "C to 3 Ru; C to 1 Ru (×2); H to 3 Ru"}}, "at_the_top": {"bonds_to_the_slab_Å": {"C1–Ru(s)": [2.0, 2.02, 2.08], "C2–Ru(s)": [2.22], "C4–Ru(s)": [2.46], "H5–Ru(s)": [1.67]}, "own_bonds_Å": {"C1–C2": 1.43, "C2–C4": 1.48, "C4–C7": 1.52}, "bader_charge_e": -0.61, "bader_charges_e": {"C1": -0.51, "C2": -0.1, "C4": -0.08, "C7": 0.03}, "work_function_eV": {"clean": 5.3, "with_it": 4.71}, "d_band_centre_of_the_bonded_atoms_when_clean_eV": -1.46, "largest_move_of_a_slab_atom_Å": 0.12, "wavenumbers_cm-1": "904i 68 131 171 242 257 297 326 449 483 505 594 751 847 894 998 1062 1086 1156 1243 1314 1357 1432 1435 1830 2927 2976 2989 2999 3018", "structure_Å": "C1 0.00 0.00 1.26; C2 -0.34 1.10 2.11; H3 0.42 1.53 2.78; C4 -1.75 1.45 2.40; H5 -2.50 2.59 1.47; H6 -2.42 0.57 2.49; C7 -1.94 2.44 3.53; H8 -1.37 3.37 3.35; H9 -1.57 1.99 4.47; H10 -3.00 2.71 3.67; Ru(s) -1.36 -0.81 0.03; Ru(s) 1.48 -0.76 0.11; Ru(s) 0.08 1.66 0.00; Ru(s) -2.61 1.63 0.10"}}, "run_times": ["a search for a fragment's poses with the learned potential PET-MAD (74 atoms): 246 s on 16 vCPUs (AMD EPYC).", "a search for a step's saddles with the learned potential PET-MAD (74 atoms): 583 s on 16 vCPUs (AMD EPYC).", "rev-vdW-DF2 search for a saddle and its ends in our DFT code, with the learned potential PET-MAD choosing the steps (74 atoms): 609 s on 16 vCPUs (AMD EPYC).", "rev-vdW-DF2 relaxation of a slab in our DFT code (64 atoms): 29 s on 16 vCPUs (AMD EPYC).", "rev-vdW-DF2 single point on a slab in our DFT code, with a search for lower electronic states, 3 runs (64 to 74 atoms): 18 to 324 s each on 16 vCPUs (AMD EPYC).", "r²SCAN+rVV10 single point on a slab in our DFT code, with a search for lower electronic states, 2 runs (64 to 74 atoms): 115 to 119 s each on 16 vCPUs (AMD EPYC).", "optB88-vdW single point on a slab in our DFT code, with a search for lower electronic states, 2 runs (64 to 74 atoms): 35 to 51 s each on 16 vCPUs (AMD EPYC).", "RPBE single point on a slab in our DFT code, with a search for lower electronic states, 2 runs (64 to 74 atoms): 31 to 35 s each on 16 vCPUs (AMD EPYC).", "rev-vdW-DF2 force constants of an adsorbate by finite differences in our DFT code, 2 runs (74 atoms): 351 to 412 s each on 16 vCPUs (AMD EPYC)."]}